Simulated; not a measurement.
{"formula": "MoFe4Al3", "space_group": "P4/mmm", "property": "vacancy", "of": {"defect": "Mo vacancy", "ends_as": "Fe on Mo's site beside a vacancy of Fe", "charge": 0}, "method": {"name": "r²SCAN supercell, relaxed in a fixed cell", "program": "dft", "known_error": "In 25 pure metals the vacancy's energy was 0.3 eV from the measured one on average and up to 1.1 eV off; no alloy or metallic compound was checked, and of magnetic compounds only two oxides, whose O vacancies were 0.3 and 0.9 eV too high."}, "notes": ["It is in an antiferromagnetic supercell of 64 atoms that repeats every 10.2 Å.", "In the compound the chemical potential of Mo is at most its element's, and wherever it is lower, the vacancy costs less by as much.", "The remaining notes are on the crystal's structure and ground state.", "r²SCAN puts the magnetic metals Cr, Fe and Co too low in energy beside many of their compounds, so one that has been made can seem unstable, most of all where that element is among its competing phases.", "r²SCAN can give a metal moments that are too large, or that the real one lacks, and can choose the wrong order."], "caution": "The crystal's structure or ground state is in some doubt; see the notes after the results.", "structure": {"cell": {"a": 4.247, "c": 5.689}, "sites": [["Mo", "1a", 0, 0, 0], ["Fe", "4i", 0, 0.5, 0.2553], ["Al", "1b", 0, 0, 0.5], ["Al", "1c", 0.5, 0.5, 0], ["Al", "1d", 0.5, 0.5, 0.5]], "relaxed_in": "r²SCAN", "starting_structure": "a calculated one from the Alexandria database"}, "values": {"formation_energy_with_its_atom_put_in_its_element_eV": 1.28, "the_same_with_no_atom_moved_eV": 2.74, "element_as": "bcc Mo (space group Im-3m)", "change_of_net_moment_muB": 0.6}, "ground_state": {"method": "r²SCAN", "program": "dft", "energy_above_hull_meV_per_atom": 105, "magnetic_order": "antiferromagnetic"}, "notes_on_the_results": {"notes": ["Relaxing moves the nearest atoms: 8 Fe by between 2.35 Å inwards and 0.05 Å outwards; 6 Al by between 0.07 Å inwards and 0.09 Å outwards. One Fe atom moves into the empty site and leaves its own, so the defect is an antisite beside a vacancy of Fe. The distances that shorten by 0.4 Å or more, to under 3.6 Å, are 1 Fe–Fe from 4.20 to 2.44 Å, 1 Fe–Fe from 3.03 to 2.47 Å, 1 Fe–Fe from 2.91 to 2.49 Å, 2 Fe–Fe from 4.20 to 2.58 Å, 1 Fe–Fe from 5.15 to 2.64 Å, 1 Al–Fe from 4.79 to 2.81 Å and 2 more, which may include new bonds.", "One Al lies 6.6 Å away, about as far as the supercell reaches, yet its bond to one Al, which is 4.2 Å from the defect, goes from 3.03 to 3.16 Å. So the distortion may be that of the defect and its copies together, and a lone one's may differ. A learned potential (PET-OMat) gave DFT its first guess. It also pushed the atoms around this vacancy to look for other minima, and the lowest that it reached in that way led DFT to the form that counts. Such a search can miss a still lower one. Also relaxed: the same site from the undistorted crystal, 0.94 eV higher (its largest move is Fe's 0.18 Å). That comparison is only on the relaxation's coarser k-points.", "The remaining notes are on the crystal's structure and ground state.", "In its magnetic order, a distortion strains the crystal by up to 0.9%, which is averaged out in the structure that is given."]}, "run_times": {"this_property": ["The learned potential PET-OMat, relaxations of a supercell with a vacancy (63 atoms, 1 defect position): 55 s on 16 vCPUs (AMD EPYC).", "r²SCAN relaxation in a fixed cell, 3 runs (3×3×3 k-mesh, spin-polarised): from 1.8 min (63 atoms, 7 steps) to 4.5 min (64 atoms, 9 steps) on 16 vCPUs (AMD EPYC), summing to 9.2 min.", "r²SCAN single point, 3 runs (spin-polarised): from 30 s (16 atoms, 768 k-points) to 9.2 min (63 atoms, 192 k-points) on 16 vCPUs (AMD EPYC), summing to 11 min.", "r²SCAN single point (16 atoms, 108 k-points, spin-polarised): 48 s on 4 vCPUs (Intel Xeon).", "Together these used 5.7 vCPU-hours.", "Its runs, timed or not, include those on the perfect crystal, but not any shared ones behind its element's energy."]}}